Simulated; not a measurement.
{"formula": "PtSiAs", "space_group": "Pbca", "property": "relaxed structure and formation energy", "method": {"name": "r²SCAN", "program": "dft", "known_error": "On compounds other than oxides and halides in our tests, it missed measured formation enthalpies by 0.06 eV per atom and volumes by 1.6% on average. Its competing phases and elements may have used any of our builds. Put on one zero, their energies agreed within 0.13 meV per atom in nine of ten, but about one magnetic run in fifty ended in another state."}, "notes": ["A learned potential took the relaxation's first steps, and DFT finished it. No distortion of lower symmetry was looked for, except any that an order of spins or orbitals brings, so the crystal may be unstable against one.", "The values with spin–orbit coupling rest on a further run, with no atom moved. All the others leave it out.", "The hull is built from a list of measured and predicted phases of these elements, in the same method. Most of those were relaxed by a learned potential and then loosely by DFT, which in a few left the potential's cell as it was.", "In our tests the cohesive energies of 22 transition metals missed by 0.4 eV per atom on average, and a compound carries its elements' errors in proportion.", "The formation energy is relative to fcc Pt, diamond Si and black As (not its usual form).", "Our list of phases has no other structure of this formula, so none was compared."], "caution": "Some of these results are doubtful; see the notes after them.", "structure": {"cell": {"a": 6.109, "b": 6.112, "c": 11.066}, "sites": [["Pt", "8c", 0.0036, 0.1191, 0.1123], ["Si", "8c", 0.1359, 0.7475, 0.5787], ["As", "8c", 0.1154, 0.0063, 0.3276]], "relaxed_in": "r²SCAN", "before_relaxation": {"source": "a guess, made by putting other elements into another crystal's structure, and relaxing or resizing it with learned potentials", "space_group": "Pbca", "cell": {"a": 6.097, "b": 6.12, "c": 11.142}, "sites": [["Pt", "8c", 0.0056, 0.1199, 0.113], ["Si", "8c", 0.1322, 0.7487, 0.5766], ["As", "8c", 0.1161, 0.0072, 0.3287]]}}, "values": {"formation_energy_eV_per_atom": -0.556, "energy_above_hull_meV_per_atom": 0, "cohesive_energy_eV_per_atom": 4.96, "band_gap_eV": 0.31, "gap_is_direct": true, "least_direct_gap_eV": 0.31, "density_g_per_cm3": 9.58, "volume_Å3_per_atom": 17.22, "magnetic_order": "none", "formation_energy_with_spin_orbit_eV_per_atom": -0.548, "band_gap_with_spin_orbit_eV": 0.29, "least_direct_gap_with_spin_orbit_eV": 0.29, "dimensions_of_bonding": 3, "is_polar": false, "nearest_neighbours_Å": {"Pt–Si": 2.38, "Si–As": 2.39}, "neighbours": {"Pt": "3 Si (1 at 2.38 and 2 at 2.41 Å), 3 As (2 at 2.56 and 1 at 2.57 Å) and 1 Pt at 2.88 Å", "Si": "3 Pt (1 at 2.38 and 2 at 2.41 Å) and 1 As at 2.39 Å [2 more As at 3.16 to 3.20 Å]", "As": "1 Si at 2.39 Å and 3 Pt (2 at 2.56 and 1 at 2.57 Å) [AsSiPt₃ tetrahedron, angles 94 to 116°]"}, "shortest_distances_of_other_pairs_Å": {"Si–Si": 3.36}, "lowest_mixture_of_other_formulas": [{"formula": "PtAs2", "space_group": "Pa-3", "share_of_atoms": 0.333, "formation_energy_eV_per_atom": -0.592, "structure_is_from": "the Materials Project"}, {"formula": "PtSi", "space_group": "Pnma", "share_of_atoms": 0.333, "formation_energy_eV_per_atom": -0.69, "structure_is_from": "the Materials Project"}, {"formula": "PtSi3As2", "space_group": "P1", "share_of_atoms": 0.333, "formation_energy_eV_per_atom": -0.33, "structure_is_by_analogy": true}], "energy_above_that_mixture_meV_per_atom": -19}, "notes_on_the_results": {"notes": ["With a gap as narrow as this crystal's, r²SCAN can put the wrong valley lowest, as it does in Ge.", "Through its 3 As, Pt shares corners with 6 Pt (Pt–As–Pt 114 to 116°). That count leaves out Si.", "The relaxed crystal is itself among the listed phases, one built by analogy with a form of PtSiSb.", "No moments survive from a start with parallel spins.", "The band gap is direct, at Γ. The conduction bands are as low at a point near k = (0, 0, 0.2), to within 0.01 eV. Here k is in the reciprocal axes of the conventional cell.", "Spin–orbit coupling changes the gap by at most a third, and on average narrows the direct gaps by under a third of the least one, so the bands are taken not to be inverted by it. Its band edges weren't searched for again with spin–orbit coupling, so its gap with that may be too wide.", "In r²SCAN, a gap as narrow as this crystal's is often half the real one, or less."]}, "run_times": {"relaxation_and_ground_state": ["The learned potential PET-MAD, first guess at the structure, which DFT may not use (24 atoms): 10 s on 4 vCPUs (Intel Xeon).", "r²SCAN single point, 4 runs (24 atoms): from 9 s (36 k-points, light settings) to 22 s (24 k-points, spin-polarised) on 4 vCPUs (AMD EPYC), summing to 61 s.", "r²SCAN single point, 2 runs (24 atoms): 14 s (100 k-points) and 21 s (128 k-points) on 16 vCPUs (Intel Xeon).", "r²SCAN relaxation (24 atoms, 48 k-points, 7 steps): 11 s on 16 vCPUs (AMD EPYC).", "r²SCAN single point with band energies, 2 runs (24 atoms, 75 k-points): 8 s (bands at 22 k-points) and 12 s (bands at 84 k-points) on 16 vCPUs (AMD EPYC).", "r²SCAN+SOC single point with band energies (24 atoms, 36 k-points, bands at 16 k-points): 35 s on 16 vCPUs (AMD EPYC).", "Together these used 32 vCPU-minutes."]}}